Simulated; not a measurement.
{"material": "amorphous Fe₅₆P₂₄B₂₀", "nominal_atomic_percent": {"B": 20.0, "Fe": 56.0, "P": 24.0}, "how_its_cells_were_made": "The learned potential PET-OMat-S 1.0 cooled 4 melts of about 100 atoms (starting temperature 2200 to 2300 K) at 60 to 63 K/ps, with its pressure corrected to DFT's, to 45% of their starting temperature, and then to 300 K in a few ps. VASP, in r²SCAN at one k-point, with collinear spin from a ferromagnetic start, then relaxed each glass's atoms and volume at 0 K. So fast a quench leaves more disorder than a real glass has, and the composition may really crystallise or unmix.", "cell": "Number 2 of 4. One cell's values scatter about the glass's.", "atoms_in_the_cell": {"B": 20, "Fe": 56, "P": 24}, "structure": {"method": "A learned potential's quench, relaxed in r²SCAN by VASP.", "cubic_cell_side_angstrom": 10.223, "positions_angstrom": {"B": [[9.76, 1.42, 8.03], [3.36, 0.45, 8.87], [8.98, 0.61, 9.56], [5.97, 6.2, 6.43], [2.4, 7.33, 1.58], [1.77, 10.11, 9.61], [1.29, 5.97, 0.99], [8.01, 3.15, 7.79], [1.82, 3.44, 9.46], [3.67, 3.7, 2.98], [2.51, 2.45, 3.49], [4.0, 9.98, 2.57], [4.2, 3.38, 1.34], [2.67, 0.95, 2.35], [1.61, 0.62, 8.02], [7.03, 0.92, 9.74], [6.83, 2.38, 8.75], [2.18, 4.97, 10.2], [1.8, 0.37, 0.99], [6.24, 7.77, 3.96]], "Fe": [[8.53, 2.64, 9.76], [3.88, 0.64, 6.77], [0.2, 4.41, 10.13], [3.57, 5.52, 1.55], [8.92, 2.63, 6.03], [2.83, 0.67, 4.55], [6.4, 7.0, 8.36], [0.03, 9.63, 0.66], [2.58, 2.37, 8.02], [5.69, 4.04, 2.65], [9.37, 9.52, 3.17], [9.86, 6.84, 10.08], [4.43, 7.88, 2.3], [7.45, 1.14, 4.66], [8.51, 7.12, 3.57], [0.78, 1.36, 6.33], [9.64, 5.1, 2.02], [8.3, 0.9, 1.37], [0.45, 7.3, 2.22], [5.02, 1.6, 8.75], [5.25, 9.41, 8.7], [7.25, 7.62, 5.86], [4.34, 5.68, 7.5], [6.05, 9.87, 6.14], [3.86, 4.07, 9.61], [4.68, 7.25, 5.2], [6.01, 2.55, 0.55], [2.51, 4.38, 4.48], [4.98, 4.33, 5.54], [9.12, 4.91, 4.62], [7.69, 5.09, 6.81], [1.02, 7.63, 6.31], [3.4, 9.2, 0.46], [2.37, 6.94, 3.96], [0.03, 3.39, 7.97], [6.26, 2.45, 6.59], [3.25, 1.77, 0.29], [7.39, 6.51, 0.36], [6.87, 8.65, 2.2], [7.74, 9.12, 9.84], [7.82, 0.85, 7.84], [0.69, 1.69, 9.89], [5.62, 0.14, 0.98], [1.96, 3.51, 1.63], [1.81, 5.25, 8.08], [0.47, 2.95, 4.09], [6.5, 5.75, 4.42], [3.17, 6.85, 9.63], [6.46, 4.38, 8.87], [1.96, 9.15, 2.56], [8.89, 7.22, 7.93], [0.63, 1.21, 2.47], [10.18, 9.58, 8.39], [8.19, 3.06, 2.98], [2.62, 8.97, 8.09], [4.4, 1.8, 2.74]], "P": [[8.82, 8.13, 1.38], [5.09, 1.4, 4.89], [5.64, 8.05, 0.33], [0.47, 8.21, 4.25], [7.55, 8.95, 7.58], [2.48, 2.59, 5.72], [3.61, 8.86, 4.21], [9.24, 6.71, 5.76], [9.81, 2.87, 1.44], [6.54, 1.65, 2.62], [8.62, 5.12, 9.01], [4.26, 5.58, 3.69], [7.52, 9.19, 4.33], [0.47, 4.23, 5.97], [4.35, 7.91, 7.3], [7.22, 3.65, 4.92], [0.79, 5.38, 3.61], [4.43, 3.43, 7.56], [2.67, 6.06, 6.0], [5.61, 4.97, 0.6], [1.76, 9.69, 6.19], [7.52, 5.27, 2.46], [1.05, 7.5, 8.52], [9.73, 0.99, 4.57]]}}, "density": {"method": "The volume that VASP's r²SCAN gave after the learned potential's quench.", "known_error": "Against 31 measured amorphous metals it was 3% high on average, and its root-mean-square error in a change was 9%.", "g_per_cm3": 6.35}}